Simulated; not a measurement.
{"formula": "ZrPdGa", "space_group": "P6_3/mmc", "property": "Bader charges", "method": {"name": "r²SCAN, with Bader's analysis of the density", "program": "our DFT code", "known_error": "In our tests on over 100 crystals, our DFT code's and VASP's mean charges of an element differed by 0.01 e in the median, and by about 0.3 e at most, in perchlorates, where our DFT code's match a calculation with all the electrons."}, "notes": ["A Bader charge is not an oxidation state: in a salt it's usually smaller, and in an alloy it also counts how the atoms share the space.", "Our own script averages the atoms' charges, and gives any maximum of the density on a bond between two like atoms of a non-metal or metalloid to those atoms.", "Electrons between the atoms, as in an electride, count as an atom's unless the density has a maximum there."], "caution": "The crystal's structure or ground state is in some doubt; see the notes after the results.", "values": {"mean_charges_e": {"Zr": 1.42, "Pd": -1.17, "Ga": -0.25}, "mean_basin_volumes_Å3": {"Zr": 14.5, "Pd": 20.6, "Ga": 16.2}}, "structure": {"cell": {"a": 4.486, "c": 5.887}, "sites": [["Zr", "2a", 0, 0, 0], ["Pd", "2c", "1/3", "2/3", 0.25], ["Ga", "2d", "1/3", "2/3", 0.75]], "relaxed_in": "r²SCAN", "starting_structure": "a calculated one from the Alexandria database"}, "ground_state": {"method": "r²SCAN", "program": "our DFT code", "energy_above_hull_meV_per_atom": 46, "magnetic_order": "antiferromagnetic", "kind_of_order_is_decided_in_this_method": false}, "notes_on_the_results": {"notes": ["The remaining notes are on the crystal's structure and ground state.", "The crystal lies 46 meV per atom above another structure of this formula, one built by analogy with a form of HfPdGe, in space group P2_1/m.", "The magnetic order is undecided, since the lowest states are too close to rank with confidence. Only some starts reach its moments, and DFT often gives such a metal moments that the real one lacks, so this one's may not be real."]}, "run_times": {"this_property": ["Our DFT code, r²SCAN single point with Bader charges (12 atoms, 864 k-points, spin-polarised): 51 s on 16 vCPUs (AMD EPYC)."]}}